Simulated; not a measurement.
{"formula": "Y3Au3Sb4", "space_group": "I-43d", "property": "point defect", "of": {"defect": "Y on Au's site"}, "method": {"name": "r²SCAN supercell at one k-point, searched from several starting structures in PBEsol, corrected for its size, and set against HSE06's band edges", "program": "VASP 6.6.1, with our DFT code for the band edges and the permittivity, and pydefect 0.10.1 for the correction"}, "caution": "Some of these results are doubtful; see the notes after them.", "structure": {"cell": {"a": 9.908}, "sites": [["Y", "12a", 0.375, 0, 0.25], ["Au", "12b", 0.875, 0, 0.25], ["Sb", "16c", 0.0867, 0.0867, 0.0867]], "relaxed_in": "r²SCAN", "starting_structure": "a measured one from the Crystallography Open Database"}, "values": {"host_band_gap_eV": 0.97, "stable_charges": [2, 1, 0], "transition_levels": [{"charges": "+2/+1", "above_valence_band_eV": 0.44, "below_conduction_band_eV": 0.53}, {"charges": "+1/0", "above_valence_band_eV": 0.89, "below_conduction_band_eV": 0.08}], "formation_energy_with_fermi_level_at_valence_band_top_eV": {"+2": 3.93, "+1": 4.36, "0": 5.26, "-1": 6.42, "-2": 7.67}, "formation_energy_with_fermi_level_in_mid_gap_eV": 4.85, "growth_for_these_energies": {"favours_the_defect": "most", "chemical_potentials_from_elements_at_0_K_eV": {"Y": -2.45, "Au": -0.19}, "in_equilibrium_with": ["solid YAu₃ from the Materials Project", "solid YSb from the Materials Project"]}, "opposite_growth": {"chemical_potentials_from_elements_at_0_K_eV": {"Y": -2.97, "Au": -0.05}, "in_equilibrium_with": ["solid AuSb₂ from the Materials Project", "solid Y₃Au₉Sb from OQMD"], "adds_to_formation_energy_eV": 0.67}, "unpaired_electrons": {"+2": 0, "+1": 1, "0": null}, "capture_of_a_carrier": {"charge_before": 2, "captures": "electron", "zero_phonon_line_eV": 0.53, "relaxation_energy_eV": 0.28, "mean_phonon_energy_meV": 6, "huang_rhys_factor": 44.4, "classical_barrier_to_nonradiative_capture_eV": 0.06, "emission_peak_if_radiative_eV": null, "emission_width_at_300_K_eV": null}}, "ground_state": {"method": "r²SCAN", "program": "our DFT code", "energy_above_hull_meV_per_atom": 0, "magnetic_order": "none"}, "notes_on_the_results": {"notes": ["Charges from +2 to −2 were calculated, in a supercell of 60 atoms whose images lie 9.9 Å apart. There, at one mean-value k-point, away from Γ, VASP relaxed 26 defect structures with PBEsol, and then, with r²SCAN, the best at each charge that the defect held. A relaxation stops, often at its first step in the second functional, once it is predicted to gain under 4 meV more in the first or 8 meV in the second, and that gain is counted. One that runs out of steps may have up to 50 meV left. The size correction (after Kumagai and Oba) uses a static permittivity of 31.", "Aligned by the mean electrostatic potential, HSE06's valence-band top lies 0.16 eV below r²SCAN's, and its conduction-band bottom 0.02 eV above r²SCAN's, whose gap is 0.79 eV with the supercell's settings. These values leave out spin–orbit coupling, which narrows the ground state's gap by 0.07 eV. Unless it is said below, a deep level stays put while those edges move, so its depth changes by that edge's shift.", "No negative state was found to be stable in the gap (though the crossing (0/−1) lies only 0.19 eV inside the conduction band).", "At a charge of +2, it has 4 Sb at 2.88 to 2.91 Å and 4 Y at 3.27 to 3.41 Å, where Au had 4 Sb at 2.78 Å and 4 Y at 3.03 Å. At a charge of +1, with one unpaired electron and 68% of the atoms' spin on two Y, it has 5 Sb at 2.83 to 3.27 Å and 2 Y at 3.05 to 3.10 Å, where Au had 4 Sb at 2.78 Å and 4 Y at 3.03 Å (of which 2 Y are now 3.69 to 3.90 Å away), and lies 1.1 Å off the site. At a charge of 0, with two unpaired electrons and 77% of the atoms' spin on three Y, it has 5 Sb at 2.80 to 3.34 Å and 2 Y at 3.09 to 3.15 Å, where Au had 4 Sb at 2.78 Å and 4 Y at 3.03 Å (of which 2 Y are now 3.56 to 3.85 Å away), and lies 1.1 Å off the site, and one Sb atom has moved 0.8 Å away from the defect's site.", "At a charge of −2 it or the atoms near it can rearrange, but the best such structure that was found misses being stable by 0.47 eV where it comes nearest: it has 5 Sb at 2.80 to 3.32 Å, 2 Y at 3.12 to 3.17 Å and 1 Au at 3.34 Å, where Au had 4 Sb at 2.78 Å and 4 Y at 3.03 Å (of which 2 Y are now 3.58 to 3.93 Å away), and lies 1.2 Å off the site, and one Sb atom has moved 1.0 Å away from the defect's site.", "At a charge of +2 the defect can capture an electron from the conduction-band bottom, which frees 0.53 eV. The atoms then move, by 21.0 amu^½ Å in mass-weighted distance, and give 0.28 eV to phonons, so the emission peaks at 0.26 eV. Of that relaxation, 0.02 eV is the correction for the cell's size, mostly for the ions' polarisation beyond it. The motion and its forces are only those within the cell. By the forces that set off that motion, the phonons' mean energy is 6 meV, and so the Huang–Rhys factor is 44. That makes the band 0.10 eV wide at half its height in the cold, and 0.28 eV at 300 K. The two states' parabolas cross 0.06 eV up, which is the classical barrier to capture without light. Any error in HSE06's gap passes into these energies. Stiff modes rule the phonons' mean energy, so the Huang–Rhys factor is a lower bound. By these energies so much of what the capture frees goes to phonons that it would hardly give light, so its peak and width are only for information. In our tests in GaN, this method's emission peaks were 0.15 to 0.9 eV too low.", "The spin isn't settled, since with no unpaired electrons the charge of 0 lies only about 0.01 eV higher than with two.", "At a charge of −1, where it isn't stable, the last carriers may be the band's own, which only so small a cell holds near the defect. Each charge's spin was chosen at a k-point that splits degenerate levels, and in PBEsol unless another came close there, so a higher one may be the true one. Only the nearest neighbours are listed, so longer bonds may be left out. Where Y has a partly filled d shell, its levels are less sure, since r²SCAN misplaces such a shell.", "The remaining notes are on the crystal's structure and ground state.", "Without spin–orbit coupling, a narrow gap in r²SCAN of a compound of Sb, Te, Hg or Tl can be too wide as well as too narrow."], "on_the_method": {"known_error": "This sort of defect wasn't checked systematically, but donors' levels deeper than 0.1 eV were 0.4 eV from measured ones on average, and anion vacancies' 0.6 eV; formation energies were 0.5 eV off for Schottky and Frenkel pairs, nearly all in halides, and a like calculation of neutral oxygen vacancies was 0.8 eV off."}}, "run_times": {"this_property": ["Our DFT code, r²SCAN single point (20 atoms, 3×3×3 k-mesh): 10 s on 4 vCPUs (AMD EPYC).", "Our DFT code, HSE06 single point with band energies (20 atoms, 32 k-points, bands at 1 k-point): 2.7 min on 16 vCPUs (AMD EPYC).", "Our DFT code, r²SCAN single point with band energies (20 atoms, 32 k-points, bands at 4 k-points): 15 s on 4 vCPUs (AMD EPYC).", "Our DFT code, r²SCAN DFPT Γ-point phonons, permittivity and Born charges with their ground state (20 atoms, 4×4×4 k-mesh, further k-points of its own for the field's response): 4.9 min on 16 vCPUs (AMD EPYC).", "pydefect, finite-size charge corrections, 39 runs: 2 to 5 s each on 4 vCPUs, summing to 2.0 min.", "Its runs, timed or not, include those on the perfect crystal, and any on an element, but not those behind its hull of competing phases."]}}